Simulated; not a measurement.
{"formula": "NbTcO4", "space_group": "I4_1md", "property": "magnetic ordering temperature, exchange couplings and magnons", "method": {"name": "r²SCAN linear response, with a classical Monte Carlo", "program": "The DFT code and UppASD 6.0.2", "known_error": "On insulators it came within a fifth of the measured ordering temperature for 10 of 16 in our first test, but within a quarter for only 3 of 11 in a second, where it gave 0.5 to 5 times the measured one."}, "notes": ["The spins are turned slightly, with all the electrons free to relax, and the energy is mapped on E = −Σ J e·e over pairs of unit vectors, so a positive J favours parallel spins.", "The magnons are from linear spin-wave theory without anisotropy.", "The response is on a k-mesh of 125 points, with 132 empty bands and a smearing of 0.05 eV.", "Moments on 4d and 5d elements, here Tc, often shrink when they're turned far, which this model leaves out. Of the insulators on which we first tested this response against measurement, only one had such spins.", "The Curie–Weiss temperature is much rougher than an ordering temperature, and can have the wrong sign where couplings compete.", "A coupling's neighbours are the number of such pairs that an atom of its first site has, on average.", "With the same couplings, quantum spins S would have mean-field and Curie–Weiss temperatures (S + 1)/S times as large as these classical ones.", "The remaining notes are on the crystal's structure and ground state.", "r²SCAN can choose the wrong magnetic order, or give one to a crystal that really has none."], "caution": "The crystal's structure or ground state is in some doubt; see the notes after the results.", "structure": {"cell": {"a": 6.864, "c": 5.757}, "sites": [["Nb", "4a", 0, 0, 0], ["Tc", "4a", 0, 0, 0.466], ["O", "8b", 0, 0.285, 0.4746], ["O", "8b", 0, 0.2972, 0.9822]], "relaxed_in": "r²SCAN", "starting_structure": "a calculated one from the Alexandria database"}, "values": {"neel_temperature_K": 395, "mean_field_temperature_K": 624, "curie_weiss_temperature_K": -714, "model_keeps_the_order": true, "magnon_bandwidth_meV": 214, "fastest_magnon_speed_km_per_s": 80, "slowest_magnon_speed_km_per_s": 44, "mean_spins_with_what_they_induce_μB": {"Tc": 1.59}, "chief_couplings": [{"pair": "Tc–Tc", "distance_Å": 3.72, "neighbours": 4, "spins": "opposed", "J_meV": -41.6}, {"pair": "Tc–Tc", "distance_Å": 5.52, "neighbours": 4, "spins": "opposed", "J_meV": -1.5}, {"pair": "Tc–Tc", "distance_Å": 5.64, "neighbours": 8, "spins": "parallel", "J_meV": -2.6}, {"pair": "Tc–Tc", "distance_Å": 6.86, "neighbours": 2, "spins": "parallel", "J_meV": 3.6}, {"pair": "Tc–Tc", "distance_Å": 6.86, "neighbours": 2, "spins": "parallel", "J_meV": 0.4}]}, "ground_state": {"method": "r²SCAN", "program": "dft", "energy_above_hull_meV_per_atom": 8, "magnetic_order": "antiferromagnetic"}, "notes_on_the_results": {"notes": ["In this calculation it is an insulator.", "All of one atom's couplings add up to: Tc +161 meV. In such a sum each counts as positive where it favours this order. The model fades them out between 7 and 14 Å, and each sum is of the faded ones, though the chief couplings are given whole. In the model, parallel spins lie 173 meV per spin above this order, with the structure held.", "In the model this order is stable against every small turn, so no spiral, canting or other order lies lower.", "The remaining notes are on the crystal's structure and ground state.", "Without a U, the gap in r²SCAN of a compound with moments on an open d shell can be several times too narrow."]}, "run_times": {"this_property": ["r²SCAN single point (12 atoms, 5×5×5 k-mesh, spin-polarised, light settings): 17 s on 4 vCPUs (Intel Xeon).", "r²SCAN single point with exchange couplings (12 atoms, 5×5×5 k-mesh, spin-polarised): 10 min on 4 vCPUs (Intel Xeon).", "UppASD, classical Heisenberg Monte Carlo temperature scan with the model's ground state and spin waves (2 spins and 168 couplings per cell, supercells of some thousands of spins): 21 s on 16 vCPUs (AMD EPYC).", "Together these used 49 vCPU-minutes."]}}